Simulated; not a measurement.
{"formula": "TaRhSi", "space_group": "Pnma", "property": "plasma frequency and Fermi velocity", "method": {"name": "r²SCAN", "program": "The DFT code and BoltzTraP2 26.3.1", "known_error": "In our tests on 28 metals, its plasma frequencies missed the measured ones by 13% in the median and were mostly too high, most of all in the magnets Fe and FeSn, at 1.7 and 2.6 times the measured."}, "notes": ["BoltzTraP2 interpolated the bands from 1352 irreducible k-points. The sums over the Fermi surface are at 300 K, without spin–orbit coupling. The plasma frequency is Drude's, unscreened. All electrons are taken to have one mean free path λ, which isn't calculated. Correlations that make electrons heavier are left out."], "values": {"plasma_frequency_eV": 1.73, "rms_fermi_velocity_1e5_m_per_s": 3.09, "resistivity_times_mean_free_path_1e-16_ohm_m2": 53.3, "lowest_plasma_frequency_eV": 1.59, "highest_plasma_frequency_eV": 1.95, "resistivity_times_mean_free_path_along_best_axis_1e-16_ohm_m2": 43.0, "resistivity_times_mean_free_path_along_worst_axis_1e-16_ohm_m2": 62.2}, "structure": {"cell": {"a": 6.378, "b": 3.738, "c": 7.292}, "sites": [["Ta", "4c", 0.0254, 0.25, 0.1728], ["Rh", "4c", 0.1443, 0.25, 0.564], ["Si", "4c", 0.2679, 0.25, 0.8755]], "relaxed_in": "r²SCAN", "starting_structure": "a measured one from the Crystallography Open Database"}, "ground_state": {"method": "r²SCAN", "program": "dft", "energy_above_hull_meV_per_atom": 0, "magnetic_order": "none"}, "notes_on_the_results": {"notes": ["The plasma frequency is 1.95 eV along b, 1.64 along c and 1.59 along a, with a root mean square of 1.73.", "The resistivity times λ is 43.0 × 10⁻¹⁶ Ω m² along b, 58.8 along c and 62.2 along a, with a harmonic mean of 53.3."]}, "run_times": {"this_property": ["r²SCAN single point with band energies, 8 runs (12 atoms, 270 k-points): from 8 s (bands at 90 k-points) to 29 s (bands at 676 k-points) on 16 vCPUs (AMD EPYC), summing to 2.4 min.", "BoltzTraP2, band interpolation and Boltzmann transport, 4 runs (12 atoms, 6 bands): from 3 s (90 irreducible k-points) to 9 s (1,352 irreducible k-points) on 4 vCPUs, summing to 20 s.", "Together these used 40 vCPU-minutes."]}}